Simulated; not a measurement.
{"formula": "ZrCrMn", "space_group": "Pm", "property": "Bader charges", "method": {"name": "r²SCAN, with Bader's analysis of the density", "program": "our DFT code", "known_error": "In our tests on over 100 crystals, our DFT code's and VASP's mean charges of an element differed by 0.01 e in the median, and by about 0.3 e at most, in perchlorates, where our DFT code's match a calculation with all the electrons."}, "notes": ["Sites are numbered by element in the order of the structure's list, and are given only where an element's atoms differ by 0.05 e or more.", "A Bader charge is not an oxidation state: in a salt it's usually smaller, and in an alloy it also counts how the atoms share the space.", "Our own script averages the atoms' charges, and gives any maximum of the density on a bond between two like atoms of a non-metal or metalloid to those atoms.", "Electrons between the atoms, as in an electride, count as an atom's unless the density has a maximum there.", "The remaining notes are on the crystal's structure and ground state.", "r²SCAN puts the magnetic metals Cr, Fe and Co too low in energy beside many of their compounds, so one that has been made can seem unstable, most of all where that element is among its competing phases.", "A non-collinear magnetic order, of which none was calculated, may be lower.", "r²SCAN can give a metal moments that are too large, or that the real one lacks, and can choose the wrong order.", "r²SCAN's large moments on Cr or Mn made several metals' volumes over 5% too large in our tests."], "structure": {"cell": {"a": 5.173, "b": 8.503, "c": 5.177, "beta": 118.82}, "sites": [["Zr", "2c", 0, 0.1861, 0], ["Zr", "2c", 0.3354, 0.3124, 0.6622], ["Cr", "1a", 0.4871, 0, 0.519], ["Cr", "1a", 0.9946, 0, 0.5089], ["Cr", "2c", 0.6704, 0.2519, 0.3282], ["Mn", "1a", 0.4942, 0, 0.008], ["Mn", "1b", 0.3494, 0.5, 0.1509], ["Mn", "1b", 0.8492, 0.5, 0.6505], ["Mn", "1b", 0.8575, 0.5, 0.1404]], "relaxed_in": "r²SCAN", "starting_structure": "a calculated one from the Materials Project"}, "values": {"mean_charges_e": {"Zr": 1.17, "Cr": -0.48, "Mn": -0.69}, "charges_of_unlike_sites_e": {"Cr1": -0.54, "Cr2": -0.49, "Cr3": -0.44, "Mn1": -0.79, "Mn2": -0.66, "Mn3": -0.66, "Mn4": -0.66}, "mean_basin_volumes_Å3": {"Zr": 16.1, "Cr": 16.6, "Mn": 17.1}}, "ground_state": {"method": "r²SCAN", "program": "our DFT code", "energy_above_hull_meV_per_atom": 59, "magnetic_order": "ferrimagnetic"}, "notes_on_the_results": {"notes": ["The remaining notes are on the crystal's structure and ground state.", "The crystal's relaxation began in space group Amm2 with 12 atoms in the primitive cell, and didn't keep that symmetry."]}, "run_times": {"this_property": ["Our DFT code, r²SCAN single point with Bader charges (12 atoms, 480 k-points, spin-polarised): 3.1 min on 16 vCPUs (AMD EPYC)."]}}